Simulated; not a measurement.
{"formula": "Ga4GeSb2Te", "space_group": "I-42m", "property": "point defect", "of": {"defect": "Sb vacancy"}, "method": {"name": "r²SCAN+rVV10 supercell at one k-point, searched from several starting structures in PBEsol, corrected for its size, and set against HSE06's band edges", "program": "VASP 6.6.1, with our DFT code for the band edges and the permittivity, and pydefect 0.10.1 for the correction", "known_error": "Seven anion vacancies' levels were 0.6 eV from measured ones on average; formation energies were 0.5 eV off for Schottky and Frenkel pairs, nearly all in halides, and a like calculation of neutral oxygen vacancies was 0.8 eV off."}, "notes": ["Charges from +3 to −3 were calculated, in a supercell of 48 atoms whose images lie 11.3 Å apart. There, at one mean-value k-point, away from Γ, VASP relaxed 20 defect structures with PBEsol, and then, with r²SCAN+rVV10, the best at each charge that the defect held. A relaxation stops, often at its first step in the second functional, once it is predicted to gain under 4 meV more in the first or 8 meV in the second, and that gain is counted. One that runs out of steps may have up to 50 meV left. The size correction (after Kumagai and Oba) uses a static permittivity of 16.1 to 16.5 by axis.", "The remaining notes are on the crystal's structure and ground state.", "The ground state's two gaps alone don't show whether spin–orbit coupling has inverted the bands.", "Without spin–orbit coupling, a narrow gap in r²SCAN+rVV10 of a compound of Sb, Te, Hg or Tl can be too wide as well as too narrow.", "With spin–orbit coupling a gap in r²SCAN+rVV10 is usually too narrow, unless the bands are inverted, so it needn't be nearer the real one than the gap without."], "caution": "Some of these results are doubtful; see the notes after them.", "structure": {"cell": {"a": 6.022, "c": 12.047}, "sites": [["Ga", "8i", 0.228, 0.228, 0.1223], ["Ge", "2a", 0, 0, 0], ["Sb", "4d", 0, 0.5, 0.25], ["Te", "2b", 0, 0, 0.5]], "relaxed_in": "r²SCAN+rVV10", "starting_structure": "a calculated one, made by putting other elements into a structure from the Materials Project or the Crystallography Open Database and relaxing it with the learned potential PET-OMat"}, "values": {"host_band_gap_eV": 0.91, "stable_charges": [1, -1, -2, -3], "further_charges_may_be_stable": true, "transition_levels": [{"charges": "+1/-1", "above_valence_band_eV": 0.24, "below_conduction_band_eV": 0.67}, {"charges": "-1/-2", "above_valence_band_eV": 0.71, "below_conduction_band_eV": 0.2}, {"charges": "-2/-3", "above_valence_band_eV": 0.72, "below_conduction_band_eV": 0.19}], "formation_energy_with_fermi_level_at_valence_band_top_eV": {"+3": 3.02, "+2": 2.9, "+1": 2.35, "0": 2.72, "-1": 2.83, "-2": 3.54, "-3": 4.27}, "formation_energy_with_fermi_level_in_mid_gap_eV": 2.38, "growth_for_these_energies": {"favours_the_defect": "most", "chemical_potentials_from_elements_at_0_K_eV": {"Sb": -0.41}, "in_equilibrium_with": ["the phases into which the crystal would decompose, in its place", "elemental Ga", "solid GaSb from the Materials Project"]}, "opposite_growth": {"chemical_potentials_from_elements_at_0_K_eV": {"Sb": -0.35}, "in_equilibrium_with": ["the phases into which the crystal would decompose, in its place", "elemental Ge", "solid GaSb from the Materials Project", "solid Ga₂GeTe from Alexandria", "solid GaTe from the Materials Project"], "adds_to_formation_energy_eV": 0.07}, "unpaired_electrons": {"+1": 0, "-1": 0, "-2": 1, "-3": 0}, "capture_of_a_carrier": {"charge_before": 1, "captures": "electron", "zero_phonon_line_eV": 0.54, "relaxation_energy_eV": 0.29, "mean_phonon_energy_meV": 9, "huang_rhys_factor": 31.2, "classical_barrier_to_nonradiative_capture_eV": 0.05, "emission_peak_if_radiative_eV": null, "emission_width_at_300_K_eV": null}}, "ground_state": {"method": "r²SCAN+rVV10", "program": "our DFT code", "energy_above_hull_meV_per_atom": 5, "magnetic_order": "none"}, "notes_on_the_results": {"notes": ["Aligned by the mean electrostatic potential, HSE06's valence-band top lies 0.13 eV below r²SCAN+rVV10's, and its conduction-band bottom 0.23 eV above r²SCAN+rVV10's, whose gap is 0.55 eV with the supercell's settings. These values leave out spin–orbit coupling, which narrows the ground state's gap by 0.19 eV. Unless it is said below, a deep level stays put while those edges move, so its depth changes by that edge's shift.", "The level (+1/−1) takes more than one electron at once (negative U), and there the charge 0 lies 0.13 eV higher.", "At a charge of +1, its 4 nearest Ga (at first 2.63 Å away) move by up to 0.5 Å outwards and 0.6 Å inwards. At a charge of −1, its 4 nearest Ga (at first 2.63 Å away) move about 0.5 Å inwards. At a charge of −2, with one unpaired electron and 39% of the atoms' spin on one Ga and one Ge, one Ga atom nearby moves 1.6 Å towards the site, and then has 2 Ga at 2.57 to 2.67 Å and 1 Ge at 2.74 Å. At a charge of −3, one Ga atom nearby moves 1.4 Å towards the site, and then has 2 Ga at 2.58 to 2.69 Å, 1 Ge at 2.60 Å and 1 Sb at 3.01 Å, while 2 other Ga atoms move 0.8 Å towards the site.", "At a charge of +3 it or the atoms near it can rearrange, but the best such structure that was found misses being stable by 0.67 eV where it comes nearest: its 4 nearest Ga (at first 2.63 Å away) move about 0.45 Å outwards.", "These energies put the crystal 5 meV per atom above its competing phases of other formulas, which is within the functional's error, so it is taken as level with them, which narrows the chemical potentials' range or fixes them.", "At a charge of +1 the defect can capture an electron from the conduction-band bottom, which frees 0.54 eV. The atoms then move, by 6.6 amu^½ Å in mass-weighted distance, and give 0.29 eV to phonons, so the emission peaks at 0.25 eV. By the forces that set off that motion, the phonons' mean energy is 9 meV, and so the Huang–Rhys factor is 31. That makes the band 0.12 eV wide at half its height in the cold, and 0.29 eV at 300 K. The two states' parabolas cross 0.05 eV up, which is the classical barrier to capture without light. Any error in HSE06's gap passes into these energies. This capture is at the level (+1/0), 0.37 eV above the valence-band top and 0.54 eV below the conduction-band bottom. That isn't among the levels above, since the state at a charge of 0 misses being stable by 0.13 eV where it comes nearest. In that state, with one unpaired electron, its 4 nearest Ga (at first 2.63 Å away) move by up to 0.1 Å outwards and 0.6 Å inwards. Stiff modes rule the phonons' mean energy, so the Huang–Rhys factor is a lower bound. By these energies so much of what the capture frees goes to phonons that it would hardly give light, so its peak and width are only for information. In our tests in GaN, this method's emission peaks were 0.15 to 0.9 eV too low.", "That near the conduction-band bottom, and at so high a charge, (−1/−2) and (−2/−3) may not lie in the gap at all, given the error of the correction for the cell's size.", "With the Fermi level at the conduction-band bottom, Ge on Sb's site and a distant vacancy of Ge together cost 1.4 eV less, so there this vacancy may turn into such a pair.", "The size correction reaches 1.6 eV, so the energy at a charge of −3 is less sure. The level (−1/−2) lies inside r²SCAN's own conduction band, and would leave the gap if it moved with that edge to HSE06's. The level (−2/−3) lies inside r²SCAN's own conduction band, and would leave the gap if it moved with that edge to HSE06's. The charge −2 is stable by only 0.01 eV, which is within this method's error, so it may not be stable at all. Only the nearest neighbours are listed, so longer bonds may be left out."]}, "run_times": {"this_property": ["Our DFT code, r²SCAN single point, 2 runs (8 atoms): 8 s (75 k-points) and 9 s (200 k-points) on 4 vCPUs (Intel Xeon).", "Our DFT code, r²SCAN single point with band energies, 3 runs (8 atoms, 5×5×5 k-mesh): from 9 s (bands at 4 k-points) to 20 s (bands at 70 k-points) on 4 vCPUs (Intel Xeon), summing to 39 s.", "Our DFT code, HSE06 single point with band energies (8 atoms, 75 k-points, bands at 1 k-point): 53 s on 16 vCPUs (AMD EPYC).", "Our DFT code, r²SCAN DFPT Γ-point phonons, permittivity and Born charges with their ground state (8 atoms, 200 k-points, further k-points of its own for the field's response): 2.4 min on 16 vCPUs (Intel Xeon).", "pydefect, finite-size charge corrections, 24 runs: 2 to 4 s each on 4 vCPUs (AMD EPYC), summing to 73 s.", "Its runs, timed or not, include those on the perfect crystal, and any on an element, but not those behind its hull of competing phases."]}}